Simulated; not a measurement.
{"formula": "Rb2ZnO2", "space_group": "P2_1/c", "property": "spin–orbit splittings at the band edges", "method": {"name": "r²SCAN with spin–orbit coupling", "program": "dft", "known_error": "In our tests on 11 semiconductors with no atom heavier than tellurium, r²SCAN's split-off energies were typically 5% under the measured ones (in Carrier and Wei, arXiv:cond-mat/0403409), while its gaps are usually too narrow, and its spin splittings have had only one test against measurement (Sakano et al., arXiv:1205.3005)."}, "notes": ["The bands, and so the gap, were made self-consistent with spin–orbit coupling, with no atom moved.", "The crystal has an inversion, which with time reversal keeps every level twofold, so no band's spins are split.", "Coordinates of k are in the reciprocal axes of the conventional cell.", "The remaining notes are on the crystal's structure and ground state.", "The gap of an oxide of Zn, Cd, In or tetravalent Sn in r²SCAN is often half the real one."], "values": {"r²SCAN_gap_without_the_coupling_eV": 1.97, "r²SCAN_gap_with_the_coupling_eV": 1.97, "valence_top_at": "zone-boundary point k = (0.5, 0, 0)", "conduction_bottom_at": "Γ", "valence_spin_splitting_meV": 0, "valence_spin_splitting_coefficient_α_eV_Å": 0, "conduction_spin_splitting_meV": 0, "conduction_spin_splitting_coefficient_α_eV_Å": 0}, "structure": {"cell": {"a": 9.543, "b": 6.313, "c": 15.943, "beta": 118.94}, "sites": [["Rb", "4e", 0.0652, 0.0652, 0.1198], ["Rb", "4e", 0.1809, 0.5842, 0.2609], ["Rb", "4e", 0.3583, 0.6778, 0.5273], ["Rb", "4e", 0.4191, 0.133, 0.663], ["Zn", "4e", 0.0873, 0.0528, 0.4597], ["Zn", "4e", 0.2572, 0.1254, 0.3693], ["O", "4e", 0.1164, 0.603, 0.8583], ["O", "4e", 0.1342, 0.6319, 0.0721], ["O", "4e", 0.2416, 0.2215, 0.9705], ["O", "4e", 0.358, 0.1909, 0.2999]], "relaxed_in": "r²SCAN", "starting_structure": "a measured one from the Crystallography Open Database"}, "ground_state": {"method": "r²SCAN", "program": "dft", "energy_above_hull_meV_per_atom": 0, "magnetic_order": "none"}, "notes_on_the_results": {"notes": ["Without the coupling, neither edge is a threefold level that lies clear of the other bands, so no split-off energy is given."]}, "run_times": {"this_property": ["r²SCAN+SOC single point with band energies (40 atoms, 12 k-points, with a search for the band edges over many further k-points): 52 s on 16 vCPUs (AMD EPYC)."]}}